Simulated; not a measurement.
{"defect": "a dangling bond on Si, backed by two Ge and one O", "passivant": "B in place of the Si", "place": "0.4 Å into the Si₀.₇₅Ge₀.₂₅ from interface 4, the lower (001) face of Si₀.₇₅Ge₀.₂₅ under SiO₂", "stack": "HfO₂/SiO₂ on Si₀.₇₅Ge₀.₂₅(001)", "series": ["one dangling bond's passivants (at H114, a dangling bond on Si, backed by two Ge and one O) in a stack of HfO₂/SiO₂ on Si₀.₇₅Ge₀.₂₅(001), by the passivant", "B in place of the Si on the dangling bonds in a stack of HfO₂/SiO₂ on Si₀.₇₅Ge₀.₂₅(001)", "B in place of the X (X is the site's own atom), at the dangling bond that H114 leaves in a stack of HfO₂/SiO₂ on Si(001), and in stacks of the same bonding, by the channel's share of Ge"], "model": "The clean cell has 289 atoms and is 10.9 × 10.9 Å in the plane. It repeats 16 Å of Si₀.₇₅Ge₀.₂₅, 6 Å of amorphous SiO₂, 10 Å of amorphous HfO₂ and 6 Å of amorphous SiO₂, with no vacuum. The cell is a periodic stack of 16 Å of Si₀.₇₅Ge₀.₂₅(001), at Si's r²SCAN lattice in the plane, and 10 Å of amorphous HfO₂, of about 9.5 g/cm³, with 6 Å of amorphous SiO₂ between them on each side. The alloy is ordered, and its outermost plane on each face is all Si. The channel's two faces have 24 Si–O and 4 Si–H bonds, and 2 Si–Si between their own atoms. The film has just enough oxygen to close every shell. The learned potentials NEP89 and PET-MAD melted the film and cooled it over about 160 ps, with restraints that kept the faces' chosen bonds, the layers and a small dipole, and kept it from crystallising. It was chosen from several such quenches for a clean gap and a weak field in the channel, in r²SCAN, as HfO₂/SiO₂ on Si(001), whose elements were then changed. r²SCAN made and undid 12 defects in it, to let it settle, and relaxed its atoms and its period. A real interface has many local structures, and this is only one model.", "method": "Plane-wave PAW DFT in our DFT code, with waves that fade out about a cutoff of 510 eV and end at 561, the one k-point (¼, ¼, ¼) and 0.01 eV of Gaussian smearing. The meta-GGA r²SCAN and the screened hybrid HSE06 each relaxed all the atoms, at a fixed lattice. The learned potential PET-MAD, which knows no charge, relaxed 10 starts of the bare defect and 14 with the passivant, and proposed their forms. Rough neutral single points, and then the relaxed states' orbitals, suggested which charges could be stable with the Fermi level between about -1.6 and 2.5 eV on HSE06's scale below. No charge past ±4 was tried, nor past ±2 in a cell that differs from the clean one only by an O atom or an added H. r²SCAN relaxed the likeliest forms, and any that were built by rule, with the charge +1, 0 or −1 when bare and +2, +1, 0, −1 or −2 with the passivant. HSE06 relaxed the lowest of them, and further starts. Each charge's lowest state was then solved again with a free spin and a search for lower electronic states. A charge counts only if it stays at the defect, and its periodic images are removed by this study's own solution of Komsa and Pasquarello's model for layered dielectrics. The single points are only of the charges that HSE06 holds. So small a cell can't show a shallow level. A layer's band edges are calculated apart, in the same functional on a k-mesh, and lined up by the potential at its inner atoms. They are the bulk material's, and lack a thin layer's confinement, though a monolayer's are those of the lone sheet. A crystal's have r²SCAN's shift from spin–orbit coupling, which nothing else has, and a glass's lie in the tails of its bands. No energy has vibrations or temperature.", "known_errors": "Against 10 measured activation energies of H₂'s reaction with dangling bonds and of the H's loss, with zero-point terms, HSE06 was 0.35 eV off on average (16% of their size). That missed our marks, but beat predicting no change between like cases. The others' mean misses were: HISS 0.36 eV (17%), r²SCAN 0.39 eV (18%). At the Si and Ge of a channel, its barriers counted from H₂ in the gas were on average 0.33 eV too low (21%), and its energies to free an H atom 0.48 eV too high (18%). Some of the measured barriers count from H₂ dissolved in the oxide, which could move that first error by 0.1 eV (6%) either way. Those are all in Si, SiGe, SiC or SiO₂, and no other material's, passivant's or step's energy was checked. r²SCAN's anharmonic X–H stretches were on average 2.6% from 12 measured ones, some of them on free surfaces. That failed our check, as it did no better between like cases than predicting no change. Against 10 measured levels of dangling bonds at Si and SiC under SiO₂, HSE06 was 0.58 eV off on average (28% of the gap). That failed our check, as it did no better between like cases than predicting no change. On Si its +1/0 levels were on average 0.31 eV too low (28%), and its 0/−1 levels 0.13 eV too high (12%). On SiC those of a C adatom over a second-layer C, which may not be the measured centre, were 2.01 eV too high (62%). Against 46 measured levels of main-group defects in bulk crystals, placed in the middle of such stacks' channels, HSE06 gave a value for 43, and was 0.13 eV off on average (7% of the gap). That missed our marks, but beat predicting no change between like cases. Against 24 measured levels of transition metals placed likewise, HSE06 was 0.18 eV off on average (13% of the gap). That passed our check. Against 9 measured levels in insulators, which are less surely assigned, HSE06 gave a value for 7, and was 0.54 eV off on average (8% of the insulator's calculated gap), mostly too low. That missed our marks, but beat predicting no change between like cases. Against 36 measured valence offsets at insulators, HSE06 was 0.73 eV off on average (36% of their size), mostly too low. That missed our marks, but beat predicting no change between like cases. HSE06's isotropic hyperfine couplings were a median of 22% from 9 measured ones. That missed our marks, but beat predicting no change between like cases. This stack's HSE06 barrier for holes from amorphous HfO₂ into amorphous SiO₂, as a mean over its interfaces, is 0.54 eV (53%) under the median of 2 laboratories' measurements. A 4×4 k-mesh moved r²SCAN's formation energies of seven defects by up to 0.03 eV (about 1%) in a stack on Si that is 12 Å wide, and a Si vacancy's by 0.18 eV (about 5%) in one of 11 Å. The search for forms had one round unless the method says two, and it can miss a lower one, above all in a glass. After one round, a harder search put some charge over 0.1 eV lower in r²SCAN in 18 of 70 random defects, by 0.55 eV on average (19% of those formation energies) and up to 1.3. After two, a third round did so in 8 of 50 others, by 0.47 eV on average (23% of those formation energies) and up to 1.0. A state with fewer than two unpaired electrons had our DFT code's light search for lower electronic states, and its standard one lowered none of 180 such states. In 139 defects, VASP's r²SCAN levels on the same structures differed by 0.02 eV on average (0.8% of the first layer's HSE06 gap). In 73 cases drawn at random, a wider search from another seed found a passivated form over 0.1 eV lower in r²SCAN for 21, by up to 3.44 eV (74% of its binding energy). In 69 cases, VASP's r²SCAN binding energy on the same structures differed by 0.03 eV on average (0.5%).", "notes": ["Bare: At a level outside the gap of Si₀.₇₅Ge₀.₂₅, one of the two charges would in time give its carrier to those bands. It stays at the defect here, since this thin cell's gap is wider or its own atoms hold it.", "With the passivant: Other charges were tried only in r²SCAN, which gave none that HSE06 took up. This cell can't show a shallow level."], "conventions": "Edges, levels and orbitals count from each functional's own valence edge of Si₀.₇₅Ge₀.₂₅, where that layer comes nearest to the bare defect. A built-in field makes that edge vary with depth, which moves any energy that changes the charge. A binding energy is what it takes to remove the passivant, and a reaction energy is negative where passivation gives energy off. A solid element has its r²SCAN structure, a dense k-mesh, and no spin unless it's Cr, Mn, Fe, Co or Ni. An energy at an edge or at mid-gap has the Fermi level there in Si₀.₇₅Ge₀.₂₅, and each defect in its lowest held charge. Atoms keep their numbers in the clean stack, added ones follow those, and z runs across the layers. Each near atom is at its periodic image nearest the defect, so a bond may cross the cell's edge. An IAO charge is an atom's charge in our DFT code's intrinsic atomic orbitals.", "band_edges_eV": {"HSE06": {"Si₀.₇₅Ge₀.₂₅": {"valence": 0.0, "conduction": 0.91}, "amorphous HfO₂": {"valence": -3.5, "conduction": 2.05}, "amorphous SiO₂": {"valence": -4.07, "conduction": 3.4}}, "HISS": {"Si₀.₇₅Ge₀.₂₅": {"valence": 0.0, "conduction": 1.17}, "amorphous HfO₂": {"valence": -3.94, "conduction": 2.42}, "amorphous SiO₂": {"valence": -4.61, "conduction": 3.93}}, "TASK": {"Si₀.₇₅Ge₀.₂₅": {"valence": 0.0, "conduction": 0.84}, "amorphous HfO₂": {"valence": -3.25, "conduction": 2.07}, "amorphous SiO₂": {"valence": -3.86, "conduction": 4.64}}, "r²SCAN": {"Si₀.₇₅Ge₀.₂₅": {"valence": 0.0, "conduction": 0.57}, "amorphous HfO₂": {"valence": -2.99, "conduction": 1.46}, "amorphous SiO₂": {"valence": -3.46, "conduction": 2.9}}, "G₀W₀ from HSE06, in the bulk crystal, on HSE06's scale, with no like correction to the defect's levels": {"known_error": "G₀W₀'s edges aren't shown to be better than the hybrids'. It has no vertex terms or vibrations, its gap of Si is 1.41 eV, or 26% over the 1.12 measured at room temperature, and a start from r²SCAN made seven crystals' gaps 6 to 15% narrower.", "Si₀.₇₅Ge₀.₂₅": {"valence": -0.55, "conduction": 0.63}}}, "reaction_energy_at_mid-gap_eV": {"exchanging atoms with α-rhombohedral B and Si": {"HSE06": -0.4, "HISS": -0.35, "r²SCAN": -0.33}}, "effect on the gap of Si₀.₇₅Ge₀.₂₅": {"bare, it has a deep level in the gap; with the passivant, it is neutral across the gap": ["HSE06", "HISS", "r²SCAN"]}, "lowest_held_charges_as_the_Fermi_level_rises_through_that_gap": {"bare": {"HSE06": ["0", "−1"], "HISS": ["+1", "0", "−1"], "TASK": ["0", "−1"], "r²SCAN": ["0", "−1"]}, "passivated": {"HSE06": ["0"], "HISS": ["0"], "r²SCAN": ["0"]}}, "charge_transition_levels_eV": {"bare": {"+1/0": {"HSE06": -0.04, "HISS": 0.07, "TASK": -0.43, "r²SCAN": -0.28}, "0/−1": {"HSE06": 0.7, "HISS": 1.04, "TASK": 0.47, "r²SCAN": 0.48}}, "passivated": "No deep level was found."}, "agreement_of_the_functionals": {"all_give_the_reaction_with_the_elements_one_sign": true, "all_give_one_effect_on_the_gap": true}, "bare_at_mid-gap_in_HSE06": [{"charge": "0", "net_spin_moment_mu_B": 1, "atoms": [{"atom": "Si4", "bonds_angstrom": {"O110": 1.636, "Ge10": 2.368, "Ge15": 2.374}, "bond_angles_degrees": [101.9, 104.2, 111.8], "iao_charge": 0.57, "iao_charge_in_the_clean_stack": 0.73}], "largest_move_of_a_host_atom_angstrom": {"within 5 Å": 0.04, "beyond": 0.01}, "hirshfeld_spins": {"Si4": 0.58}, "hyperfine_couplings_MHz": [{"atom": "Si4", "isotope": "Si-29", "isotropic": -480.3, "principal_values": [-606.5, -418.7, -415.6]}, {"atom": "O110", "isotope": "O-17", "isotropic": -27.8, "principal_values": [-44.9, -19.6, -18.9]}, {"atom": "Si20", "isotope": "Si-29", "isotropic": -24.0, "principal_values": [-33.6, -19.6, -18.8]}, {"atom": "Si19", "isotope": "Si-29", "isotropic": -22.0, "principal_values": [-30.6, -18.3, -17.1]}], "localised_orbitals": [{"eV": -0.48, "spin": "up", "filling": 1.0, "share_on_the_near_atoms": 0.71, "largest_shares": {"Si4": 0.37, "Ge10": 0.09, "Ge15": 0.06}}, {"eV": 1.23, "spin": "down", "filling": 0.0, "share_on_the_near_atoms": 0.68, "largest_shares": {"Si4": 0.37, "Ge10": 0.07, "Ge15": 0.07}}], "included_correction_for_periodic_images_eV": 0.0}], "passivated_in_HSE06": [{"charge": "0", "net_spin_moment_mu_B": 0, "atoms": [{"atom": "B290", "bonds_angstrom": {"O110": 1.334, "Ge10": 2.073, "Ge15": 2.085}, "bond_angles_degrees": [115.3, 115.4, 125.6], "iao_charge": 0.08}], "new_bonds_angstrom": {"Ge10–B290": 2.07, "Ge15–B290": 2.09, "O110–B290": 1.33}, "largest_move_of_a_host_atom_angstrom": {"within 5 Å": 0.25, "beyond": 0.06}, "included_correction_for_periodic_images_eV": 0.0, "near_atoms_angstrom": {"B290": [0.0, 0.0, 0.0], "O110": [-0.78, -0.79, -0.73], "Ge10": [-0.91, 1.72, 0.72], "Ge15": [1.69, -0.91, 0.82], "Si3": [-1.79, -2.08, -0.44], "Si19": [-2.29, 0.37, 2.2], "Si20": [0.53, -2.36, 2.34], "Si18": [0.48, 3.08, 2.15], "Si11": [-3.58, -1.01, 0.73], "Si28": [-0.91, -0.97, 3.58], "Si12": [-0.75, -3.67, 0.87], "O113": [-1.91, -2.78, -1.89], "Ge23": [3.17, 0.45, 2.18], "Si7": [3.34, -2.14, -0.38], "Si1": [-2.19, 3.42, -0.46], "O155": [-1.43, -1.09, -3.99], "Si29": [1.79, 1.77, 3.6]}}], "charges_tried_and_not_held_with_the_passivant": {"r²SCAN": {"+2": "a hole lay in the stack's own filled states, wholly or in part", "+1": "a hole lay in the stack's own filled states, wholly or in part", "−1": "an electron lay in the stack's own empty states, wholly or in part", "−2": "an electron lay in the stack's own empty states, wholly or in part"}}, "run_times": ["r²SCAN relaxation in our DFT code, 12 runs (288 to 289 atoms): 176 to 998 s each on 16 vCPUs (AMD EPYC, AMD EPYC 9755, AMD EPYC 9R45, Intel Xeon, Intel Xeon 6975P-C).", "search of the defect's forms with the learned potential PET-MAD, 2 runs (288 atoms): 193 to 225 s each on 16 vCPUs (AMD EPYC).", "r²SCAN single point with a search for lower states in our DFT code, 5 runs (288 to 289 atoms): 209 to 419 s each on 32 vCPUs (AMD EPYC).", "r²SCAN rough single points on the proposed forms in our DFT code, 3 runs (288 atoms): 117 to 286 s each on 16 vCPUs (AMD EPYC, Intel Xeon, Intel Xeon 6975P-C).", "r²SCAN relaxation in our DFT code, 6 runs (288 atoms): 195 to 1,280 s each on 32 vCPUs (AMD EPYC, AMD EPYC 9755, Intel Xeon).", "HSE06 relaxation in our DFT code, 2 runs (288 to 289 atoms): 445 to 642 s each on 32 vCPUs (AMD EPYC).", "HSE06 single point with a search for lower states in our DFT code, 4 runs (288 to 289 atoms): 78 to 87 s each on one H200.", "HSE06 relaxation in our DFT code, 3 runs (288 atoms): 27 to 43 s each on one H200.", "HISS single point with a search for lower states in our DFT code, 3 runs (288 atoms): 98 to 116 s each on one H200.", "HISS single point with a search for lower states in our DFT code, 2 runs (288 to 289 atoms): 105 to 116 s each on one H100.", "TASK single point with a search for lower states in our DFT code, 4 runs (288 to 289 atoms): 211 to 557 s each on 32 vCPUs (AMD EPYC).", "HSE06 single point with a search for lower states in our DFT code (288 atoms): 79 s on one H100."]}